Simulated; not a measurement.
{"formula": "MoO2F2", "space_group": "Cmcm", "property": "lattice thermal conductivity", "of": {"temperature_K": 300}, "method": {"name": "the phonons' Boltzmann equation with three-phonon, four-phonon and isotope scattering, and wave-like tunnelling between branches, on forces from r²SCAN+rVV10", "program": "The DFT code, phono3py 4.13 and FourPhonon 1.3, with our own scripts for the force constants", "known_error": "In our test of r²SCAN+rVV10 near 300 K on 14 crystals of layers or chains, and none of molecules, it was typically a factor of 1.4 from the measured value, and mostly too high."}, "notes": ["The crystal is taken as perfectly ordered, and any mixing of its elements on one kind of site, as in a solid solution, would usually lower the conductivity, and greatly if their masses differ widely.", "The conductivity is a mean over directions, for the perfect lattice as it is at 0 K, whether or not that survives to this temperature.", "The force constants were fitted to the forces in 128 randomly displaced supercells, with Born charges found by perturbation theory with r²SCAN.", "Across weak bonds the value is the least sure: in three layered crystals, other random supercells moved it by 11 to 24%, and the ratio of the best direction to the worst by up to 37%.", "The strongest bonds set the cubic forces' share, which says little of a loosely held atom.", "The carriers' medians are weighted by the heat that each mode carries, and that of the free path needn't be the product of the other two. These medians follow whichever modes still carry the heat, so more scattering can raise them.", "The carriers' speed along a direction is only its part that way, and the figures that name no direction are of the mean.", "Branches are counted from the lowest at each wavevector.", "The phonons' mesh has 810 wavevectors, and a listed mode's share of the heat is that of all its equivalent wavevectors together. The modes nearest Γ also stand for the longer waves that the mesh misses, so their shares, and those of the lowest frequencies, depend on the mesh. The four-phonon rates are sampled at random, so the lifetime and share of a mode that is scattered mostly that way can be far off.", "Tunnelling between branches is in the conductivity, and is left out of the shares of the heat and of the medians.", "Wavevectors q are in the reciprocal axes of the conventional cell.", "The remaining notes are on the crystal's structure and ground state.", "In a wide-gap oxide of Ti, V, Nb, Ta, Mo or W, the gap in r²SCAN+rVV10 is typically 0 to 15% below the measured edge of absorption, by our tests."], "structure": {"cell": {"a": 5.517, "b": 5.593, "c": 8.182}, "sites": [["Mo", "4c", 0, 0.1663, 0.25], ["O", "8g", 0.2439, 0.9768, 0.25], ["F", "8f", 0, 0.2543, 0.0318]], "relaxed_in": "r²SCAN+rVV10", "starting_structure": "a calculated one from the Alexandria database"}, "values": {"conductivity_W_per_m_K": 4.6, "conductivity_by_axis_W_per_m_K": {"a": 6.2, "b": 6.0, "c": 1.5}, "isotopically_pure_conductivity_W_per_m_K": 4.6, "conductivity_in_100_nm_grains_W_per_m_K": 4.0, "conductivity_by_axis_within_one_100_nm_grain_W_per_m_K": {"a": 5.4, "b": 5.4, "c": 1.4}, "frequency_below_which_heat_is_carried_in_100_nm_grains_cm-1": {"50%": 113, "90%": 680}, "percent_of_heat_by_the_lowest_three_branches_in_100_nm_grains": 36, "lattice_thermal_diffusivity_mm2_per_s": 1.9, "isochoric_heat_capacity_MJ_per_m3_K": 2.45, "heat_carriers": {"median_free_path_nm": 6.0, "median_speed_km_per_s": 2.6, "median_lifetime_ps": 1.6, "percent_of_heat_capacity_that_carries_half_the_heat": 6.0}, "heat_carriers_along_the_best_direction": {"median_speed_km_per_s": 2.3, "median_lifetime_ps": 1.8, "percent_of_heat_capacity_that_carries_half_the_heat": 3.2}, "heat_carriers_along_the_worst_direction": {"median_speed_km_per_s": 1.3, "median_lifetime_ps": 2.9, "percent_of_heat_capacity_that_carries_half_the_heat": 1.6}, "frequency_below_which_heat_is_carried_cm-1": {"50%": 101, "90%": 650}, "percent_of_heat_by_frequency_cm-1": {"0 to 100": 49, "100 to 200": 28, "200 to 300": 6, "300 to 400": 5, "400 to 500": 0, "500 to 600": 0, "600 to 700": 2, "700 to 800": 1, "800 to 900": 3, "over 900": 4}, "percent_of_heat_by_branch": {"1": 12, "2": 14, "3": 15, "4": 6, "5": 12, "6": 10, "7 to 30": 31}, "modes_that_carry_the_most_heat": [{"branch": 3, "at": "q = (1/9, 0, 0)", "equivalent_wavevectors": 2, "frequency_cm-1": 36, "speed_km_per_s": 5.3, "lifetime_ps": 18, "percent_of_heat": 1.6}, {"branch": 3, "at": "q = (1/9, 0, 1/5)", "equivalent_wavevectors": 4, "frequency_cm-1": 41, "speed_km_per_s": 4.6, "lifetime_ps": 12, "percent_of_heat": 1.6}, {"branch": 3, "at": "q = (1/9, 1/9, 1/5)", "equivalent_wavevectors": 8, "frequency_cm-1": 56, "speed_km_per_s": 5.6, "lifetime_ps": 3.9, "percent_of_heat": 1.3}, {"branch": 2, "at": "q = (1/9, 1/9, 0)", "equivalent_wavevectors": 4, "frequency_cm-1": 25, "speed_km_per_s": 2.7, "lifetime_ps": 30, "percent_of_heat": 1.2}, {"branch": 3, "at": "q = (0, 1/9, 0)", "equivalent_wavevectors": 2, "frequency_cm-1": 35, "speed_km_per_s": 5.5, "lifetime_ps": 12, "percent_of_heat": 1.1}, {"branch": 3, "at": "q = (0, 1/9, 1/5)", "equivalent_wavevectors": 4, "frequency_cm-1": 41, "speed_km_per_s": 4.4, "lifetime_ps": 8.7, "percent_of_heat": 1.1}, {"branch": 3, "at": "q = (1/9, 1/9, 0)", "equivalent_wavevectors": 4, "frequency_cm-1": 54, "speed_km_per_s": 6.3, "lifetime_ps": 4.3, "percent_of_heat": 1.0}, {"branch": 2, "at": "q = (1/9, 1/9, 1/5)", "equivalent_wavevectors": 8, "frequency_cm-1": 32, "speed_km_per_s": 2.4, "lifetime_ps": 14, "percent_of_heat": 0.9}], "heat_capacity_weighted_anharmonic_linewidth_percent_of_frequency": 2.5, "cubic_forces_at_classical_thermal_displacements_percent_of_harmonic": 14, "four_phonon_percent_of_heat_carrying_phonons_scattering": 19, "tunnelling_percent_of_conductivity": 5}, "ground_state": {"method": "r²SCAN+rVV10", "program": "dft", "energy_above_hull_meV_per_atom": 0, "magnetic_order": "none"}, "notes_on_the_results": {"notes": ["The conductivity would be 29% higher without four-phonon scattering, and 4% lower in the relaxation-time approximation.", "Our own correction for the longest sound waves, which phono3py's mesh samples poorly, gives 6% of the conductivity.", "The grains' walls are taken to scatter every phonon. The conductivity in grains includes 0.23 W/(m K) of tunnelling, which was calculated again with the walls' scattering added to the modes' widths. The values by axis within one grain include tunnelling.", "Tunnelling isn't calculated again for the mean values without four-phonon scattering and with one isotope of each element, but is held at 0.22 W/(m K).", "By the fitted force constants, the lowest optical mode at Γ is 64 cm⁻¹, moving the atoms mostly along b, with 66% of its kinetic energy on Mo, 20% on O and 13% on F; and the lowest mode of the waves that double the cell, at q = (0, 0, 1/2), is 43 cm⁻¹, moving the atoms mostly along b, with 60% of its kinetic energy on Mo, 21% on F and 19% on O. A mode can be low because its atoms are heavy, so these shares needn't show which atom is held most loosely.", "A separate calculation of its harmonic spectrum, by frozen waves, found no imaginary mode at its own wavevectors."]}, "run_times": {"this_property": ["Drawing of randomly displaced supercells: 2 s on 4 vCPUs (AMD EPYC).", "r²SCAN+rVV10 single point, 50 runs: from 9 s (30 atoms, 12 k-points) to 19 s (30 atoms, 16 k-points) on 4 vCPUs (AMD EPYC), summing to 12 min.", "r²SCAN+rVV10 single point, 82 runs: from 6 s (50 atoms, 6 k-points) to 14 s (50 atoms, 8 k-points) on 16 vCPUs (AMD EPYC), summing to 12 min.", "r²SCAN DFPT permittivity and Born charges with their ground state (10 atoms, 64 k-points, further k-points of its own for the field's response): 26 s on 4 vCPUs (AMD EPYC).", "phono3py and FourPhonon, phonon Boltzmann transport with three-phonon scattering and randomly sampled four-phonon processes, after a fit of force constants to given forces (10 atoms, 810 three-phonon q-points): 4.5 min on 16 vCPUs (AMD EPYC).", "Together these used 5.1 vCPU-hours."]}}